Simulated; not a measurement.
{"material": "amorphous Hf₈₃Ti₉Zr₈ oxide", "nominal_atomic_percent": {"Hf": 27.67, "O": 66.67, "Ti": 3.0, "Zr": 2.67}, "how_its_cells_were_made": "The learned potential PET-MAD-S 1.6 cooled 6 melts of about 100 atoms (starting temperature 4100 to 4400 K) at 90 to 290 K/ps, with its pressure corrected to DFT's, to 45% of their starting temperature, and then to 300 K in a few ps. VASP, in r²SCAN+rVV10 without spin, then relaxed each glass's atoms and volume at 0 K. Springs kept the hot anions from pairing. So fast a quench leaves more disorder than a real glass has, and the composition may really crystallise or unmix.", "cells": 6, "density": {"method": "The volume that VASP's r²SCAN+rVV10 gave after the learned potential's quench.", "known_error": "It was 4% from the measured density (root mean square) in 45 oxide glasses and dense films.", "g_per_cm3": 8.63}, "thermal_conductivity": {"method": "Calculated by the harmonic theory of Allen and Feldman, in r²SCAN+rVV10 without spin, by our plane-wave PAW DFT code. That relaxed each cell's atoms again at its volume, to 0.003 eV/Å, and found its force constants by perturbation theory, at 500 eV and Γ. They were interpolated to 4×4×4 wavevectors, with the long-ranged forces of the Born charges. A mode's diffusivity sums its couplings to the others by the heat flux, and we gave that sum's delta function a Gaussian's standard deviation of 1.1 to 1.2 meV, which is four spacings of the lower half of the modes. The modes have Bose–Einstein statistics, and the structure is frozen at every temperature. Anharmonicity, the long free paths of sound waves, any electrons' heat and a film's interfaces are left out.", "known_error": "It usually reads low, and it failed its check on films. For about 55 bulk oxide glasses at room temperature, it gave a median 0.8 of the measured value, and 0.65 to 1.1 for eight in ten. About a quarter of those were measured as diffusivities, which we multiplied by our own heat capacities. For 19 oxide and nitride films the median was 0.8 too, but that range was 0.5 to 1.6, and it predicted the changes between one laboratory's films no better than assuming none. In–Zn and In–Ga–Zn oxides read 0.45 to 0.75, and no oxide of Hf or Zr could be checked. Other temperatures are nearly unchecked, and the cold values can be much lower still, as Si₃N₄'s was at 100 K.", "numerical_tests": "In tests on three to fourteen oxide cells each, other k-points, a higher cutoff or HSE06 moved the value at 300 K by under 2%. Twice the atoms moved Al₂O₃'s by 2%, and SiO₂'s by −1 ± 8%. VASP's force constants, with our own sum, agreed within 3% in two cells.", "cautions": ["Some of these results are doubtful; see the notes after them."], "at_300_k_w_per_m_k": 0.846, "its_standard_error_over_the_cells": 0.009, "by_cell_at_300_k_w_per_m_k": {"1": 0.858, "2": 0.856, "3": 0.838, "4": 0.872, "5": 0.806, "6": 0.844}, "thermal_diffusivity_at_300_k_mm2_per_s": 0.333, "by_temperature_w_per_m_k": {"100 K": 0.407, "150 K": 0.566, "200 K": 0.689, "250 K": 0.78, "300 K": 0.846, "400 K": 0.929, "500 K": 0.976, "600 K": 1.0}, "notes_on_the_results": {"cautions": ["In cell 4, the Bragg reflections are near or over our limit for a glass, so there may be some crystalline order.", "In cell 6, some interpolated modes away from Γ are imaginary, and are left out."]}}, "minimum_thermal_conductivity": {"method": "Cahill and Pohl's formula, for comparison, with the speeds of sound from Voigt's averages of VASP's r²SCAN+rVV10 elastic constants. For those a learned potential proposed how the ions follow a strain.", "known_error": "For about 75 oxides and nitrides, the value at 300 K was a median 1.0 times the measured one, and 0.7 to 1.6 for eight in ten. Such cells' Young's moduli average about a fifth under the measured ones, so the speeds are probably a tenth low.", "longitudinal_and_transverse_speeds_km_per_s": [4.93, 2.55], "at_300_k_w_per_m_k": 0.94, "at_high_temperature_w_per_m_k": 1.0}, "thermodynamics": {"method": "Our harmonic sums over the same r²SCAN+rVV10 modes of our DFT code, at constant volume.", "known_error": "They weren't checked against measurements. They leave out anharmonicity, expansion, the glass transition and the configurational entropy.", "heat_capacity_j_per_g_k": {"100 K": 0.123, "150 K": 0.184, "200 K": 0.232, "250 K": 0.268, "300 K": 0.295, "400 K": 0.328, "500 K": 0.348, "600 K": 0.36}, "vibrational_entropy_at_300_k_j_per_k_and_mole_of_atoms": 20.0, "zero_point_energy_mev_per_atom": 68.2}, "vibrations": {"method": "Our sums over the same harmonic r²SCAN+rVV10 modes and Allen–Feldman diffusivities of our DFT code, with the cells pooled. A participation ratio is 1 where all atoms share a mode's energy equally.", "known_error": "They weren't checked against measurements. In four cells of various glasses, VASP's wavenumbers agreed within about 5 cm⁻¹ (root mean square). So small a cell describes the lowest band poorly, and overstates a localised mode's participation ratio.", "columns": ["per cent of the modes", "their mean diffusivity in mm²/s", "per cent of the conductivity at 300 K", "their mean participation ratio at Γ", "per cent of the infrared intensity at Γ, by the Born charges of every cell"], "by_wavenumber_per_cm": {"0 to 50": [1.8, 0.809, 5.7, 0.17, 0.2], "50 to 100": [7.9, 0.466, 14.4, 0.23, 0.7], "100 to 150": [10.0, 0.381, 14.7, 0.26, 1.3], "150 to 200": [8.9, 0.333, 11.2, 0.33, 3.0], "200 to 250": [8.1, 0.258, 7.6, 0.36, 6.8], "250 to 300": [7.2, 0.263, 6.6, 0.36, 10.0], "300 to 350": [6.9, 0.3, 6.8, 0.36, 14.0], "350 to 400": [7.0, 0.306, 6.6, 0.35, 13.0], "400 to 450": [6.8, 0.303, 5.9, 0.34, 12.6], "450 to 500": [7.0, 0.295, 5.4, 0.33, 8.8], "500 to 550": [6.4, 0.289, 4.5, 0.3, 8.2], "550 to 600": [5.4, 0.289, 3.4, 0.28, 7.0], "600 to 650": [4.5, 0.292, 2.6, 0.28, 5.8], "650 to 700": [3.0, 0.309, 1.6, 0.27, 2.3], "700 to 750": [3.4, 0.333, 1.8, 0.26, 2.8], "750 to 800": [3.1, 0.235, 1.0, 0.2, 1.6], "800 to 850": [1.8, 0.126, 0.3, 0.09, 1.2], "850 to 900": [0.7, 0.067, 0.0, 0.05, 0.6], "900 to 950": [0.1, 0.101, 0.0, 0.02, 0.3]}}, "dielectric_response": {"method": "Perturbation theory in r²SCAN+rVV10 by our DFT code, on a shifted 2×2×2 mesh, with the ions' part from the harmonic modes at Γ. One soft mode can dominate that part in a cell, so these are medians over every cell.", "known_error": "These weren't themselves checked against measurements. In 356 oxide cells both constants were a median 2% above those of a method in VASP, whose static constant erred by about 25% against measured oxides. That one was 1.6 to 1.8 times too high for five of nine films with much La or Zr, and only 0.4 to 0.6 of the four highest measured constants, those of Nb₂O₅, SrTa₂O₆, LaLuO₃ and a bismuth borate.", "electronic_dielectric_constant": 4.49, "static_dielectric_constant": 20.6, "mean_born_charges_e": {"Hf": 5.04, "O": -2.51, "Ti": 4.77, "Zr": 5.2}}, "notes_on_the_results": {"remarks": ["3 of the 6 melts showed Bragg peaks at first, and ended amorphous only when cooled again, faster."]}, "run_times": ["r²SCAN+rVV10 relaxation, perturbation theory with a field and Allen–Feldman sums in our DFT code, 6 runs (99 to 102 atoms): 587 to 1,016 s each on 16 vCPUs (AMD EPYC)."]}